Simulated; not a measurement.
{"formula": "Pd3Au4Zn", "space_group": "C2/m", "property": "electric field gradients and quadrupole couplings", "method": {"name": "r²SCAN", "program": "our DFT code", "known_error": "These runs use's own PAW data, which differ from the ground state's."}, "notes": ["The gradients are for atoms at rest. Vzz is the tensor's principal value of largest size. A coupling is the size of eQVzz/h, for the isotope's tabulated quadrupole moment Q (Stone, IAEA, INDC(NDS)-0833, 2021). A site's number counts its element's sites in the structure's order.", "Spin–orbit coupling is left out, which can move the gradients at and beside Au. In our tests it moved some heavy elements' by next to nothing, and Bi's in Bi₂Se₃ by over half."], "caution": "Some of these results are doubtful; see the notes after them.", "structure": {"cell": {"a": 18.16, "b": 2.911, "c": 4.869, "beta": 94.14}, "sites": [["Pd", "2a", 0, 0, 0], ["Pd", "4i", 0.2505, 0, 0.7485], ["Au", "4i", 0.1219, 0, 0.3804], ["Au", "4i", 0.375, 0, 0.1234], ["Zn", "2d", 0, 0.5, 0.5]], "relaxed_in": "r²SCAN", "starting_structure": "a calculated one from the Alexandria database"}, "values": {"sites": {"Pd1": {"Vzz_1e21_V_per_m2": 6.22, "asymmetry": 0.46, "isotope": "105Pd", "quadrupole_coupling_size_MHz": 99.2, "highest_NQR_line_MHz": 28.7}, "Pd2": {"Vzz_1e21_V_per_m2": 0.94, "asymmetry": 0.15, "isotope": "105Pd", "quadrupole_coupling_size_MHz": 15.0, "highest_NQR_line_MHz": 4.48}, "Au1": {"Vzz_1e21_V_per_m2": -6.4, "asymmetry": 0.76, "Vzz_axis": "at 80° to its shortest bond (to Zn)", "isotope": "197Au", "quadrupole_coupling_size_MHz": 84.6, "highest_NQR_line_MHz": 46.2}, "Au2": {"Vzz_1e21_V_per_m2": 4.73, "asymmetry": 0.7, "Vzz_axis": "at 14° to its shortest bond (to Pd)", "isotope": "197Au", "quadrupole_coupling_size_MHz": 62.6, "highest_NQR_line_MHz": 33.7}, "Zn": {"Vzz_1e21_V_per_m2": 2.15, "asymmetry": 0.62, "isotope": "67Zn", "quadrupole_coupling_size_MHz": 6.34, "highest_NQR_line_MHz": 1.78}}}, "ground_state": {"method": "r²SCAN", "program": "our DFT code", "energy_above_hull_meV_per_atom": 85, "magnetic_order": "none"}, "notes_on_the_results": {"notes": ["By Löwdin's projections in our DFT code, Au1's d orbitals hold 9.75 electrons, and dxy + dx²−y² − (dxz + dyz)/2 − dz² is 0.00, with z along the axis of Vzz; Au2's d orbitals hold 9.75 electrons, and dxy + dx²−y² − (dxz + dyz)/2 − dz² is 0.00, with z along the axis of Vzz. These counts move charge from anions to cations, so they compare only between sites with like neighbours, and to about 0.03 electron. A positive imbalance makes Vzz more positive, but uneven p orbitals, which aren't counted, often outweigh it.", "The gradient at Pd1 and Pd2 is what is left of large parts that cancel. In our repeats of gradients over 0.3 × 10²¹ V/m² that passed our other checks, our DFT code's and VASP's sizes differed by over a quarter at 3 of 36 sites of Pd.", "The gradient at Au1 and Au2 is less sure than the known error says. Those of linear gold(I) were 11 to 38% too small, and those of square-planar gold(III) up to 1.9 mm/s off, most of all where the measured one is near zero.", "At Pd1, Pd2 and Zn, a coarser mesh of k-points may change the gradient by up to a quarter, or by 0.04 × 10²¹ V/m² where it is small."]}, "run_times": {"this_property": ["Our DFT code, r²SCAN single point with electric field gradients (8 atoms, 3,240 k-points): 2.8 min on 16 vCPUs (Intel Xeon).", "Our DFT code, r²SCAN single point with electric field gradients on a coarser k-mesh as a check (8 atoms, 1,750 k-points): 1.8 min on 4 vCPUs (Intel Xeon).", "Our DFT code, r²SCAN single point (8 atoms, 720 k-points): 22 s on 16 vCPUs (AMD EPYC).", "Together these used 58 vCPU-minutes."]}}